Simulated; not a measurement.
{"formula": "Rb6OTe2", "space_group": "P-3m1", "property": "effective masses", "method": {"name": "r²SCAN+rVV10 without spin–orbit coupling or phonons, as the bare bands' conductivity masses, averaged over each edge's carriers at 300 K", "program": "The DFT code and BoltzTraP2 26.3.1", "known_error": "We have no test on bands as narrow as its holes', whose masses depend strongly on the functional, and whose real carriers often hop as small polarons, while in our tests the electrons' masses of 12 semiconductors were 8% off HSE06's."}, "notes": ["A carrier's mass is the harmonic mean over directions.", "The distance to the next band is the least at one k-point, among the states within 0.1 eV of the edge.", "Spin–orbit coupling on its heavy atoms can change the masses markedly.", "The remaining notes are on the crystal's structure and ground state.", "The gap in r²SCAN+rVV10 is typically 20 to 30% too narrow, by our tests."], "structure": {"cell": {"a": 7.793, "c": 6.181}, "sites": [["Rb", "6i", 0.1718, 0.8282, 0.2268], ["O", "1a", 0, 0, 0], ["Te", "2d", "1/3", "2/3", 0.7383]], "relaxed_in": "r²SCAN+rVV10", "starting_structure": "a calculated one from the Alexandria database"}, "values": {"electron_mass_mₑ": 0.33, "electron_masses_by_direction_mₑ": {"in the ab plane": 0.35, "along c": 0.31}, "electron_density_of_states_mass_mₑ": 0.32, "effective_density_of_conduction_states_at_300_K_per_cm3": 4.5e+18, "conduction_bottom_at": "Γ", "distance_to_the_next_conduction_band_eV": 1.79, "hole_mass_mₑ": 19, "hole_masses_by_direction_mₑ": {"in the ab plane": 20, "along c": 17}, "hole_density_of_states_mass_mₑ": 20, "effective_density_of_valence_states_at_300_K_per_cm3": 2.3e+21, "valence_top_at": "L", "distance_to_the_next_valence_band_eV": 0.0}, "ground_state": {"method": "r²SCAN+rVV10", "program": "dft", "energy_above_hull_meV_per_atom": 0, "magnetic_order": "none"}, "notes_on_the_results": {"notes": ["The valence band comes within 0.02 eV of its top at Γ too."]}, "run_times": {"this_property": ["r²SCAN+rVV10 single point with band energies, 3 runs (9 atoms, 36 k-points): from 5 s (bands at 3 k-points) to 10 s (bands at 27 k-points) on 4 vCPUs, summing to 24 s.", "r²SCAN+rVV10 single point with band energies, 3 runs (9 atoms, 36 k-points): from 6 s (bands at 110 k-points) to 11 s (bands at 320 k-points) on 16 vCPUs, summing to 27 s.", "BoltzTraP2, band interpolation and Boltzmann transport (9 atoms, 6 bands, 149 irreducible k-points): 13 s on 4 vCPUs (AMD EPYC).", "Together these used 9.7 vCPU-minutes."]}}